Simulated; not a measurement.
{"formula": "SiC", "space_group": "R3m", "property": "point defect", "of": {"defect": "B on Si's site", "site": ["Si", "3a", 0, 0, 0.4445]}, "method": {"name": "HSE06 supercell at one k-point, with the atoms held where r²SCAN left them after a search in PBEsol, and corrected for its size", "program": "VASP 6.6.1, with our DFT code for the band gap and the permittivities, and pydefect 0.10.1 for the correction", "known_error": "Only two deep acceptors' levels were checked, which were 0.06 and 0.13 eV deeper than measured; it binds localised holes less deeply than our study in r²SCAN, by up to 2 eV in the widest gaps."}, "notes": ["Charges from +1 to −1 were calculated, in a supercell of 162 atoms whose images lie 9.2 Å apart. There, at one mean-value k-point, away from Γ, VASP relaxed ten defect structures with PBEsol, and then, with r²SCAN, the best at each charge that the defect held. A relaxation stops, often at its first step in the second functional, once it is predicted to gain under 4 meV more in the first or 8 meV in the second, and that gain is counted. One that runs out of steps may have up to 50 meV left. The size correction (after Kumagai and Oba) uses a static permittivity of 9.8 to 10.3 by axis. Of three sites it is on the one that is lowest at a charge of −1, by 0.02 and 0.07 eV in PBEsol. Its other charges were started only there, and on another site its levels may differ. Of the nine sites that Si has, only three were calculated.", "Only the nearest neighbours are listed, so longer bonds may be left out.", "The remaining notes are on the crystal's structure and ground state.", "The gap in r²SCAN is typically 20 to 30% too narrow, by our tests."], "caution": "Some of these results are doubtful; see the notes after them.", "structure": {"cell": {"a": 3.078, "c": 68.004}, "sites": [["Si", "3a", 0, 0, 0], ["Si", "3a", 0, 0, 0.0741], ["Si", "3a", 0, 0, 0.1482], ["Si", "3a", 0, 0, 0.2223], ["Si", "3a", 0, 0, 0.2963], ["Si", "3a", 0, 0, 0.4445], ["Si", "3a", 0, 0, 0.5926], ["Si", "3a", 0, 0, 0.7037], ["Si", "3a", 0, 0, 0.8519], ["C", "3a", 0, 0, 0.0278], ["C", "3a", 0, 0, 0.1019], ["C", "3a", 0, 0, 0.1759], ["C", "3a", 0, 0, 0.25], ["C", "3a", 0, 0, 0.3241], ["C", "3a", 0, 0, 0.4723], ["C", "3a", 0, 0, 0.6205], ["C", "3a", 0, 0, 0.7316], ["C", "3a", 0, 0, 0.8797]], "relaxed_in": "r²SCAN", "starting_structure": "a measured one from the Crystallography Open Database"}, "values": {"host_band_gap_eV": 2.92, "stable_charges": [0, -1], "further_charges_may_be_stable": true, "transition_levels": [{"charges": "0/-1", "above_valence_band_eV": 0.4, "below_conduction_band_eV": 2.52}]}, "measured": ["Measured on SiC (6H, P63mc): defect level above the valence band 350 meV (for B, shallow acceptor).", "Measured on SiC (phase not stated): defect level above the valence band 0.39 eV (for B, acceptor, thermal activation energy, Hall measurement).", "Measured on SiC (phase not stated): defect level above the valence band 0.39 eV (for B, acceptor, electrical).", "Measured on SiC (6H, P63mc): defect level above the valence band 0.698 eV (for B, acceptor).", "Measured on SiC (6H, P63mc): defect level above the valence band 0.73 eV (for B, acceptor, optical ionisation energy).", "Measured on SiC (4H, P63mc): defect level above the valence band 300 meV, or 0.3 eV (for B, acceptor, shallowest site)."], "ground_state": {"method": "r²SCAN", "program": "our DFT code", "energy_above_hull_meV_per_atom": 0, "magnetic_order": "none"}, "notes_on_the_results": {"notes": ["VASP then ran HSE06 on three of the defect's structures and on the perfect cell, with the atoms held. Those are the states that were stable in r²SCAN or might become so, and the hybrid hasn't tested any other charge. The valence-band top is the perfect cell's highest level, moved by r²SCAN's step from its k-point to the true top, and the gap of 2.9 eV is HSE06's by our DFT code.", "As the Fermi level rises through the gap, the defect's charge goes from 0 to −1. (0/−1) lies 0.40 eV above the valence-band top and 2.52 eV below the conduction-band bottom. No positive state was found to be stable in the gap (but no starting structure put a second hole into the first one's distortion).", "Counting from the valence-band top, the study from r²SCAN's energies, in the same gap, has (0/−1) at 0.55 eV. That study's energy at a charge of 0 isn't plain r²SCAN's, whose self-interaction tends to spread a carrier. The trapped hole's energy is taken from its orbital, as calculated in the same structure without that carrier.", "At a charge of −1, it has 4 C at 1.76 Å, where Si had 4 C at 1.89 Å. At a charge of 0, with one unpaired electron and 31% of the atoms' spin on two C, it has 4 C at 1.72 to 1.92 Å, where Si had 4 C at 1.89 Å.", "With self-interaction taken out, the study in r²SCAN traps a hole 0.55 eV from the valence-band top, at a charge of 0. Methods can differ by half an eV or more on such a carrier, even on one structure.", "HSE06 often makes so wide a gap too narrow, by a few tenths of an eV or, in the widest, by over 2 eV, so levels may lie further from one edge or both than is given, and one just inside the true gap may be missed."]}, "run_times": {"this_property": ["Our DFT code, r²SCAN single point (18 atoms, 64 k-points): 4 s on 4 vCPUs (Intel Xeon 6975P-C).", "Our DFT code, HSE06 single point with band energies (18 atoms, 64 k-points, bands at 2 k-points): 58 s on 16 vCPUs (Intel Xeon).", "Our DFT code, r²SCAN single point with band energies (18 atoms, 100 k-points, bands at 4 k-points): 8 s on 4 vCPUs (AMD EPYC).", "Our DFT code, r²SCAN DFPT Γ-point phonons, permittivity and Born charges with their ground state (18 atoms, 64 k-points, further k-points of its own for the field's response): 91 s on 4 vCPUs (Intel Xeon 6975P-C).", "pydefect, finite-size charge corrections, 14 runs: 2 to 7 s each on 4 vCPUs, summing to 46 s.", "Its runs, timed or not, include those on the perfect crystal, and the semilocal search for the defect's structures."]}}